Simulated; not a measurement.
{"formula": "C4H7ClN2Na2O4S", "space_group": "Imma", "property": "lattice thermal conductivity", "of": {"temperature_K": 300}, "method": {"name": "the phonons' Boltzmann equation with three-phonon, four-phonon and isotope scattering, and wave-like tunnelling between branches, on forces from r²SCAN+rVV10", "program": "The DFT code, phono3py 4.13 and FourPhonon 1.3, with our own scripts for the force constants", "known_error": "In our tests near 300 K, some in PBEsol, crystals that were too anharmonic for this method or had imaginary modes came out at 0.3 to 4 times the measured value."}, "notes": ["Wavevectors q are in the reciprocal axes of the conventional cell.", "The remaining notes are on the crystal's structure and ground state.", "The gap in r²SCAN+rVV10 is typically 20 to 30% too narrow, by our tests."], "caution": "Some of these results are doubtful; see the notes after them.", "values": {"conductivity_W_per_m_K": null}, "structure": {"cell": {"a": 6.419, "b": 16.696, "c": 8.745}, "sites": [["Na", "8g", 0.25, 0.0061, 0.25], ["C", "4e", 0, 0.25, 0.0371], ["C", "4e", 0, 0.25, 0.3585], ["C", "8h", 0, 0.1773, 0.279], ["O", "8h", 0, 0.0812, 0.6475], ["O", "8h", 0, 0.1078, 0.3363], ["N", "8h", 0, 0.1816, 0.1198], ["H", "4e", 0, 0.25, 0.4821], ["H", "8h", 0, 0.0964, 0.539], ["H", "8h", 0, 0.1307, 0.7064], ["H", "8h", 0, 0.1284, 0.0616], ["S", "4e", 0, 0.25, 0.8459], ["Cl", "4a", 0, 0, 0]], "relaxed_in": "r²SCAN+rVV10", "starting_structure": "a measured one from the Crystallography Open Database"}, "ground_state": {"method": "r²SCAN+rVV10", "program": "dft", "energy_above_hull_meV_per_atom": 73, "magnetic_order": "none"}, "notes_on_the_results": {"notes": ["The conductivity isn't settled, since the calculation gives its phonons a mean width of 13.3% of their frequencies, which is too wide for the method, whose limit is 8%. That width may be the method's error, since the crystal has stiff bonds, with phonons up to 3579 cm⁻¹, and where such bonds swing, as in a molecular ion, this method can overstate four-phonon scattering. Without four-phonon scattering, whose calculated rates are unsure once they are so high, the mean width would be 3.8%. The fitted force constants give no imaginary phonon.", "The solution itself came to 1.25 W/(m K), as a mean over directions. That and the figures below may be far off, and count as no values. In our tests, crystals that were too anharmonic mostly came out at 0.4 to 0.9 times their measured conductivities, but CuI at 4 times. The force constants were fitted to the forces in 36 randomly displaced supercells, with Born charges found by perturbation theory with r²SCAN.", "By direction, the solution came to 0.75 W/(m K) along a, 1.38 along b and 1.61 along c. These values by direction aren't settled, since the mesh of phonons is too coarse for them.", "The heat capacity is 1.93 MJ/(m³ K). In displacements as large as classical thermal motion's, the cubic forces are 15% of the harmonic ones. The strongest bonds set that figure, which says little of a loosely held atom. Over all the modes, most of which carry little heat, the phonons' widths are on average 13.3% of their frequencies, and would be 3.8% without four-phonon scattering. Four-phonon collisions make 24% of the scattering of those that carry the heat.", "Half of the heat is carried by phonons below 51 cm⁻¹, and nine tenths below 149, in a spectrum that reaches 3579 and whose widest gap runs from 1699 to 3201. Half is carried by free paths of over 3.8 nm, in modes that hold 1.2% of the heat capacity. Half is carried by phonons that are faster than 2.4 km/s, and half by those that live longer than 1.5 ps. These medians follow whichever modes still carry the heat, so more scattering can raise them.", "By frequency, 21% of the heat is carried below 40 cm⁻¹, and from there, in steps of 20 cm⁻¹, the shares are 37, 12, 10, 4, 4, 2, 1 and 3%, with 5% above 200. By branch, counted from the lowest at each wavevector, the first 6 carry 5, 16, 29, 13, 2 and 5%, and the other 120 together 30%.", "These are the 8 modes with the largest shares of the heat on this mesh of 90 wavevectors, each with its number of equivalent wavevectors, its frequency, speed and lifetime, and their joint share: branch 3 at q = (0, 1/3, 0), ×2, 20 cm⁻¹, 3.1 km/s, 27 ps, 9.7%; branch 3 at q = (0, 0, 1/3), ×2, 40 cm⁻¹, 2.8 km/s, 7.7 ps, 5.2%; branch 2 at q = (1/5, 0, 1/3), ×4, 41 cm⁻¹, 2.4 km/s, 7.2 ps, 5.1%; branch 4 at q = (1/5, 1/3, 0), ×4, 51 cm⁻¹, 3.9 km/s, 2.8 ps, 4.8%; branch 4 at q = (1/5, 0, 0), ×2, 46 cm⁻¹, 4.1 km/s, 2.1 ps, 2.5%; branch 6 at q = (0, 1/3, 1/3), ×4, 77 cm⁻¹, 3.3 km/s, 1.6 ps, 2.5%; branch 2 at q = (1/5, 1/3, 1/3), ×8, 47 cm⁻¹, 2.3 km/s, 1.8 ps, 2.2%; branch 2 at q = (1/5, 2/3, 0), ×4, 47 cm⁻¹, 2.9 km/s, 3.0 ps, 2.2%. The modes nearest Γ also stand for the longer waves that the mesh misses, so their shares, and those of the lowest frequencies, depend on the mesh. The four-phonon rates are sampled at random, so the lifetime and share of a mode that is scattered mostly that way can be far off.", "It would be 28% higher without four-phonon scattering, the same with one isotope of each element, and 1% lower by relaxation times, which treat every collision as resisting the flow. Tunnelling between modes gives 56% of it, or 0.70 W/(m K), which is left out of the shares of the heat above. Our own correction for the longest sound waves, which phono3py's mesh samples poorly, gives 6% of the conductivity. In grains of 100 nm, whose walls scatter every phonon, it is 1.19 W/(m K), or 95% as much. That includes 0.70 W/(m K) of tunnelling, which was calculated again with the walls' scattering added to the modes' widths. Of the heat in those grains, tunnelling aside, half is carried below 54 cm⁻¹ and nine tenths below 162, and the lowest three branches carry 47%. Tunnelling isn't calculated again for the mean values without four-phonon scattering and with one isotope of each element, but is held at 0.70 W/(m K).", "By the fitted force constants, the lowest optical mode at Γ is 19 cm⁻¹, moving the atoms mostly along a, with 78% of its kinetic energy on S; and the lowest mode of the waves that double the cell, at q = (0, 1/2, 1/2), is 15 cm⁻¹, moving the atoms mostly along a, with 90% of its kinetic energy on S. Under 40 cm⁻¹ the fit can be off by tens of cm⁻¹, and can hide a weak instability. A mode can be low because its atoms are heavy, so these shares needn't show which atom is held most loosely.", "At 300 K its phonons are strongly damped. Heat then also shifts their frequencies, which is left out, and can change the value by a third or more. The widths and the four-phonon share may be too high, and the conductivity too low, since the crystal has stiff bonds, with phonons up to 3579 cm⁻¹, and where such bonds swing, as in a molecular ion, this method can overstate four-phonon scattering. Hydrogen's zero-point motion is large, and its effect on the force constants is left out. In our test, r²SCAN gave LiH 1.5 times its measured conductivity, and NaH 3 times a pressed pellet's.", "In its harmonic spectrum, by frozen waves, a mode at Γ or on the zone's boundary is too soft, beside the calculation's noise, to be sure of its frequency or that it's real."]}, "run_times": {"this_property": ["Drawing of randomly displaced supercells: 4 s on 4 vCPUs (AMD EPYC).", "r²SCAN+rVV10 single point, 40 runs: from 7 s (126 atoms, 4 k-points) to 24 s (210 atoms, 4 k-points) on 16 vCPUs (AMD EPYC), summing to 10 min.", "r²SCAN DFPT permittivity and Born charges with their ground state (42 atoms, 24 k-points, further k-points of its own for the field's response): 20 s on 16 vCPUs (AMD EPYC).", "phono3py and FourPhonon, phonon Boltzmann transport with three-phonon scattering and randomly sampled four-phonon processes, after a fit of force constants to given forces (42 atoms, 90 three-phonon q-points): 8.5 min on 16 vCPUs (AMD EPYC).", "Together these used 5.1 vCPU-hours."]}}